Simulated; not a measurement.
{"material": "amorphous SiO₂/largely crystalline HfO₂ with an oxide layer of W, at 3.6×10¹⁴ cations/cm²", "family": "thinner and thicker dipole layers between amorphous silica and largely crystalline hafnia", "design": {"dopant": "W", "codopant": null, "share": 50, "cations": 4}, "added_cations_1e14_per_cm2": {"W": 3.63}, "method": "Learned potentials made this structure. NEP89 quenched the two films, and PET-MAD relaxed them, and then, with every mass set to 25 u, melted the middle of the stack at 5000 K, held it at 3200 K for 4.5 ps, cooled it to 1400 K in 9 ps and then to 100 K, and relaxed it. r²SCAN at 500 eV (PAW, Γ point, dipole correction) then relaxed it for up to 12 steps, towards 0.12 eV/Å. Atoms tagged 0 stayed where the potentials put them, and those tagged 2 moved as one body. The undoped stacks' and crystalline oxides' values were calculated beforehand in the DFT code, with the same PAW files. A threshold shift is the vacuum step of a blank, which is the same stack with a layer of HfO₂, less this stack's. The blank's layer has as many cations as this one. What HSE06 adds to the blank is taken from a blank with eight. No cell was tested for whether bonds still join the silica to the hafnia.", "check_against_measurements": "At this dose the method failed its check. With La, Al and Y, mean shifts from the blank were 0.165 V off, where predicting no shift gives 0.166, though the three came out in the measured order. From the stack with no layer, which wasn't the check's zero, they were 0.05 V off. The measured values were interpolated or scaled from other doses, and the other elements and quantities are unchecked at this one. No measured shift was compared for W.", "limits": "There is no silicon channel, gate metal or fixed charge, and the layer was put at the interface by hand. The potentials have no explicit long-range electrostatics. PET-MAD's energies favour large dipoles more than r²SCAN's do, so it probably exaggerates differences between layers. The slab's free faces can set its gap. The melt's height is fixed by an assumed volume for each oxide, which the added thickness mostly repeats.", "note": "This is one small glass. Its step scatters from glass to glass by 0.6 to 1.2 V, depending on the layer, so only the mean of many is a prediction. A state's shares are as the DFT code divides it among the atoms, and another division would give other shares.", "zero_of_the_shifts": "The blank only adds HfO₂ to HfO₂, which should shift nothing, yet its vacuum step lies 0.21 ± 0.05 V from that of the stack with no layer, for an unknown cause. So the zero of these shifts is unsure by about that much, and those from the blank were mostly more negative than the measured ones. This layer's mean shift is negative from the blank and positive from the stack with no layer, so the calculation doesn't show which way it moves a threshold.", "threshold_shift_of_all_cells_V": {"mean": -0.189, "standard_error": 0.075, "cells": 126, "mean_from_the_stack_with_no_layer": 0.023}, "r2SCAN": {"vacuum_step_hafnia_less_silica_eV": -1.504, "slab_gap_eV": 3.417, "highest_filled_state_shares": {"O": 0.95, "Si": 0.0, "Hf": 0.05, "W": 0.0}, "lowest_empty_state_shares": {"O": 0.38, "Si": 0.03, "Hf": 0.0, "W": 0.59}, "threshold_shift_V": -0.487, "largest_force_left_eV_per_angstrom": 0.06, "dopants": {"W": {"effective_coordination_number": 4.65, "oxygen_bond_angstrom": 1.845, "share_of_its_oxygens_on_Si": 0.4, "share_of_its_oxygens_on_Hf": 0.55}}, "Si_O_Si_bridges": 44, "oxygens_on_one_Si": 8, "O_O_bonds": 0}, "structure_from_the_learned_potentials": {"cell_angstrom": [10.5, 10.5, 29.0], "elements": "O O O Si O O O Si Si Si O O O O Si O O O O O O O O O O Si Si O O O Si Si O Si O O Si O O O Si Si Si O Si O O Si O O O O O O O O Si O Si O O Si Si O Si O Si Si O Si O O O Hf O O Hf O O Hf O O O Hf O O Hf Hf Hf O O Hf Hf O O O Hf Hf O O O O O O O Hf O Hf Hf Hf O O O O O O O Hf O O Hf O O Hf O Hf O O O Hf Hf O Hf O O O O O O O O Hf Hf O O W W O O O W O O O O O W O O O", "tags": "1001110110101101100000101001101011100010000010100111001000101100001101112212211111121222211122112122221221111212122211112211211111112121122221211111111111111111", "positions_angstrom": [[5.988, 1.092, 11.388], [8.244, 7.063, 5.307], [1.873, 1.411, 7.126], [2.843, 3.888, 12.528], [2.195, 5.393, 12.618], [2.237, 6.144, 10.257], [1.326, 9.439, 7.395], [8.07, 6.484, 11.183], [9.661, 2.574, 9.729], [7.905, 9.722, 8.603], [7.117, 3.256, 12.301], [9.821, 8.393, 6.585], [8.948, 7.832, 11.304], [1.712, 2.766, 12.818], [4.308, 3.884, 6.516], [0.388, 9.31, 11.132], [5.9, 3.268, 9.978], [9.495, 9.501, 8.932], [7.973, 9.884, 5.392], [5.726, 4.216, 5.792], [7.394, 2.097, 5.66], [3.8, 10.243, 7.621], [8.765, 5.285, 12.021], [7.485, 3.846, 7.709], [7.691, 5.998, 9.659], [7.238, 3.66, 6.096], [0.405, 1.994, 6.876], [0.333, 2.157, 10.753], [6.767, 6.843, 12.058], [1.698, 5.361, 7.862], [5.362, 7.538, 12.3], [2.68, 9.256, 8.243], [3.541, 3.668, 11.006], [1.978, 9.485, 11.289], [8.243, 1.943, 10.27], [7.784, 0.582, 7.722], [1.443, 4.853, 6.332], [3.001, 4.612, 5.821], [3.748, 3.932, 13.938], [8.394, 4.509, 5.317], [8.338, 4.94, 8.567], [3.43, 1.327, 7.516], [1.965, 6.646, 8.802], [0.536, 7.417, 8.858], [6.477, 10.067, 11.364], [4.382, 4.26, 8.119], [9.381, 4.152, 9.544], [0.031, 8.687, 7.988], [7.431, 8.528, 7.564], [2.591, 9.59, 9.816], [2.163, 0.428, 11.984], [4.957, 7.701, 13.839], [0.649, 3.451, 6.239], [0.347, 5.81, 5.528], [6.999, 9.691, 9.893], [4.195, 2.248, 6.428], [9.213, 5.822, 5.844], [9.158, 5.789, 7.47], [6.836, 2.406, 10.965], [9.852, 1.128, 5.996], [5.286, 9.045, 11.694], [0.932, 1.519, 12.128], [8.248, 0.815, 6.168], [3.086, 7.684, 8.183], [8.273, 8.459, 6.149], [10.147, 2.132, 8.271], [2.744, 6.594, 11.699], [4.336, 3.338, 9.547], [3.798, 1.894, 8.988], [8.196, 4.181, 13.051], [2.419, 8.138, 12.094], [4.346, 6.519, 11.601], [9.193, 0.979, 21.417], [5.27, 9.816, 22.118], [1.976, 7.651, 17.817], [3.996, 2.673, 23.315], [5.469, 6.136, 21.805], [7.755, 9.502, 19.162], [9.594, 7.831, 20.912], [2.749, 4.382, 19.519], [3.666, 4.919, 17.885], [5.292, 3.738, 16.5], [4.867, 2.482, 19.569], [2.889, 7.699, 23.062], [6.932, 7.379, 17.822], [1.101, 4.349, 21.622], [5.363, 2.603, 21.775], [7.823, 0.936, 22.953], [0.431, 6.345, 21.605], [7.691, 4.715, 14.506], [7.702, 9.912, 12.431], [8.772, 0.732, 18.566], [2.649, 4.352, 22.925], [3.45, 9.654, 23.51], [9.07, 3.873, 21.139], [7.301, 6.886, 20.742], [0.03, 2.547, 21.882], [3.539, 0.774, 19.276], [6.068, 8.084, 22.607], [6.918, 5.924, 23.302], [3.855, 4.256, 21.279], [6.383, 4.322, 21.398], [6.796, 4.504, 18.577], [8.783, 9.457, 22.915], [1.194, 8.294, 22.152], [0.655, 6.171, 17.467], [7.225, 0.694, 17.277], [6.06, 9.533, 17.945], [8.645, 3.914, 19.147], [8.044, 7.558, 22.477], [10.038, 2.4, 19.029], [9.192, 2.606, 23.435], [10.206, 0.629, 12.775], [1.518, 2.682, 23.487], [1.619, 6.107, 23.366], [1.173, 0.69, 21.947], [4.5, 7.986, 17.633], [8.467, 7.552, 19.056], [2.231, 0.578, 17.653], [4.82, 6.253, 19.694], [10.28, 9.786, 21.354], [3.922, 7.726, 21.404], [10.269, 10.022, 19.443], [6.061, 2.391, 17.904], [6.206, 10.493, 23.693], [5.556, 5.828, 17.851], [4.924, 9.516, 19.744], [2.214, 2.404, 19.472], [1.117, 4.354, 18.207], [3.397, 7.815, 19.38], [1.052, 2.236, 17.592], [9.985, 7.977, 17.713], [7.955, 4.25, 22.8], [2.29, 9.516, 19.608], [6.486, 0.875, 21.388], [1.933, 6.282, 20.073], [9.532, 5.759, 18.924], [6.716, 2.688, 23.283], [9.348, 5.982, 22.813], [3.872, 0.877, 21.439], [4.074, 5.964, 23.324], [0.986, 9.484, 17.934], [2.748, 1.072, 23.086], [4.836, 0.719, 17.756], [5.725, 9.27, 15.878], [9.498, 9.351, 12.369], [9.246, 4.001, 15.514], [0.194, 2.998, 15.865], [2.899, 8.711, 15.459], [8.314, 3.385, 16.924], [3.567, 4.325, 15.8], [4.752, 6.143, 15.885], [10.262, 0.569, 17.168], [2.738, 2.883, 16.377], [9.887, 5.617, 15.951], [2.161, 5.458, 15.898], [4.464, 8.025, 15.603], [7.542, 2.195, 19.303], [9.452, 3.34, 13.687], [9.893, 8.576, 13.815]]}, "structure_after_r2SCAN": {"cell_angstrom": [10.5, 10.5, 29.0], "elements": "O O O Si O O O Si Si Si O O O O Si O O O O O O O O O O Si Si O O O Si Si O Si O O Si O O O Si Si Si O Si O O Si O O O O O O O O Si O Si O O Si Si O Si O Si Si O Si O O O Hf O O Hf O O Hf O O O Hf O O Hf Hf Hf O O Hf Hf O O O Hf Hf O O O O O O O Hf O Hf Hf Hf O O O O O O O Hf O O Hf O O Hf O Hf O O O Hf Hf O Hf O O O O O O O O Hf Hf O O W W O O O W O O O O O W O O O", "tags": "1001110110101101100000101001101011100010000010100111001000101100001101112212211111121222211122112122221221111212122211112211211111112121122221211111111111111111", "positions_angstrom": [[6.061, 1.126, 11.432], [8.244, 7.063, 5.307], [1.873, 1.411, 7.126], [3.073, 3.848, 12.446], [2.613, 5.409, 12.636], [2.155, 6.123, 10.276], [1.326, 9.439, 7.395], [8.164, 6.482, 11.204], [9.707, 2.569, 9.738], [7.905, 9.722, 8.603], [7.227, 3.359, 12.2], [9.821, 8.393, 6.585], [8.967, 7.874, 11.3], [1.861, 2.813, 12.729], [4.308, 3.884, 6.516], [0.481, 9.26, 11.13], [5.987, 3.203, 9.886], [9.495, 9.501, 8.932], [7.973, 9.884, 5.392], [5.726, 4.216, 5.792], [7.394, 2.097, 5.66], [3.8, 10.243, 7.621], [8.938, 5.336, 12.05], [7.485, 3.846, 7.709], [7.736, 5.993, 9.687], [7.238, 3.66, 6.096], [0.405, 1.994, 6.876], [0.407, 2.153, 10.73], [6.835, 6.76, 12.082], [1.698, 5.361, 7.862], [5.429, 7.484, 12.155], [2.68, 9.256, 8.243], [3.671, 3.692, 10.916], [2.066, 9.478, 11.291], [8.315, 1.895, 10.282], [7.784, 0.582, 7.722], [1.443, 4.853, 6.332], [3.001, 4.612, 5.821], [4.135, 3.645, 13.702], [8.394, 4.509, 5.317], [8.338, 4.94, 8.567], [3.43, 1.327, 7.516], [1.965, 6.646, 8.802], [0.536, 7.417, 8.858], [6.582, 10.11, 11.409], [4.382, 4.26, 8.119], [9.38, 4.138, 9.543], [0.031, 8.687, 7.988], [7.431, 8.528, 7.564], [2.645, 9.599, 9.809], [2.251, 0.436, 11.958], [4.769, 7.333, 13.617], [0.649, 3.451, 6.239], [0.347, 5.81, 5.528], [7.01, 9.705, 9.907], [4.195, 2.248, 6.428], [9.213, 5.822, 5.844], [9.158, 5.789, 7.47], [6.912, 2.415, 10.94], [9.852, 1.128, 5.996], [5.446, 9.072, 11.851], [1.037, 1.55, 12.109], [8.248, 0.815, 6.168], [3.086, 7.684, 8.183], [8.273, 8.459, 6.149], [10.147, 2.132, 8.271], [2.907, 6.608, 11.598], [4.418, 3.313, 9.496], [3.798, 1.894, 8.988], [8.412, 4.124, 12.98], [2.543, 8.13, 12.07], [4.461, 6.69, 11.15], [9.804, 0.389, 21.132], [5.88, 9.226, 21.833], [2.53, 6.987, 17.678], [4.606, 2.083, 23.03], [6.079, 5.546, 21.52], [8.37, 8.909, 18.882], [10.201, 7.254, 20.627], [3.351, 3.733, 19.254], [4.201, 4.434, 17.629], [5.798, 3.263, 16.239], [5.412, 1.97, 19.234], [3.5, 7.109, 22.777], [7.509, 6.826, 17.536], [1.712, 3.759, 21.337], [5.973, 2.013, 21.49], [8.434, 0.346, 22.668], [1.042, 5.755, 21.32], [8.06, 4.439, 14.522], [7.844, 10.011, 12.428], [9.379, 0.124, 18.241], [3.26, 3.762, 22.64], [4.061, 9.064, 23.225], [9.666, 3.252, 20.859], [7.916, 6.29, 20.463], [0.641, 1.957, 21.597], [4.124, 0.204, 18.992], [6.679, 7.495, 22.322], [7.528, 5.334, 23.018], [4.466, 3.666, 20.995], [6.994, 3.732, 21.113], [7.372, 3.951, 18.289], [9.394, 8.867, 22.631], [1.805, 7.704, 21.867], [1.208, 5.561, 17.275], [7.81, 0.064, 16.976], [6.653, 8.938, 17.695], [9.181, 3.322, 18.902], [8.655, 6.968, 22.192], [10.565, 1.84, 18.65], [9.802, 2.016, 23.15], [10.358, 0.603, 12.78], [2.129, 2.092, 23.202], [2.23, 5.518, 23.081], [1.784, 0.1, 21.662], [5.056, 7.427, 17.424], [9.062, 6.968, 18.776], [2.811, 0.067, 17.389], [5.471, 5.677, 19.411], [10.891, 9.196, 21.069], [4.533, 7.136, 21.119], [10.923, 9.461, 19.147], [6.65, 1.822, 17.584], [6.817, 9.903, 23.408], [6.135, 5.272, 17.545], [5.579, 8.96, 19.493], [2.749, 1.79, 19.241], [1.695, 3.736, 17.969], [3.973, 7.18, 19.147], [1.597, 1.666, 17.262], [10.576, 7.392, 17.455], [8.566, 3.66, 22.516], [2.95, 8.938, 19.271], [7.097, 0.285, 21.104], [2.571, 5.644, 19.861], [10.129, 5.158, 18.74], [7.327, 2.099, 22.998], [9.958, 5.392, 22.528], [4.483, 0.287, 21.154], [4.685, 5.374, 23.039], [1.65, 8.889, 17.58], [3.359, 0.482, 22.801], [5.431, 0.143, 17.479], [6.094, 8.701, 15.57], [9.605, 9.362, 12.376], [9.672, 3.474, 15.272], [0.614, 2.43, 15.533], [3.185, 8.373, 15.653], [8.714, 2.735, 16.604], [4.062, 3.872, 15.587], [5.188, 5.702, 15.614], [10.856, -0.035, 16.843], [3.256, 2.384, 16.08], [10.344, 5.026, 15.829], [2.621, 4.962, 15.706], [4.733, 7.572, 15.46], [8.099, 1.587, 18.992], [9.69, 3.138, 13.362], [9.98, 8.563, 13.814]]}, "run_times": ["melt and quench of 2 cells with the learned potential PET-MAD, 64 runs (160 atoms): 2,167 to 4,503 s each on 4 vCPUs (AMD EPYC, Intel Xeon).", "r²SCAN relaxation, 128 runs (160 atoms): 120 to 863 s each on 16 vCPUs (AMD EPYC, Intel Xeon).", "HSE06 single point, 4 runs (160 atoms): 440 to 1,287 s each on 16 vCPUs (AMD EPYC, Intel Xeon)."]}